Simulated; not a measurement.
{"formula": "Cs2NaBiCl6", "space_group": "Fm-3m", "property": "relaxed structure and ground state", "method": {"name": "MS2", "program": "VASP 6.6.1", "in_general": "The crystal is relaxed with density functional theory in VASP, a plane-wave PAW code, using MS2, a meta-GGA functional, with spin. DFT starts from a learned potential's guess (PET-MAD or PET-OMat) where that lies near the starting structure, and from the starting structure too where the guess goes far. A few collinear magnetic orders are tried wherever a moment survives, and the relaxation keeps the starting symmetry unless such an order lowers it. All this is at 0 K, for perfectly ordered crystals, without zero-point energy, spin–orbit coupling, a Hubbard U or long-range dispersion forces. VASP gives the energies, forces and stresses, and our own optimiser moves the atoms and the cell, with the stress corrected for the finite cutoff. In our tests, runs on one structure settled in states up to 0.17 eV per atom apart, and volumes were up to 8% too small.", "caveats": ["Spin–orbit coupling, which is left out, may narrow this gap. In our tests on 266 insulators with bismuth, pooled over methods from PBE and r²SCAN to hybrids and G₀W₀, it took 0.45 eV off the gap in the median, and up to 1.7."]}, "structure": {"cell": {"a": 10.875}, "sites": [["Cs", "8c", 0.25, 0.25, 0.25], ["Na", "4a", 0, 0, 0], ["Bi", "4b", 0.5, 0.5, 0.5], ["Cl", "24e", 0.2519, 0, 0]], "relaxed_in": "MS2", "starting_structure": "a measured one from the Crystallography Open Database", "before_relaxation": {"space_group": "Fm-3m", "cell": {"a": 10.843}, "sites": [["Cs", "8c", 0.25, 0.25, 0.25], ["Na", "4a", 0, 0, 0], ["Bi", "4b", 0.5, 0.5, 0.5], ["Cl", "24e", 0.2523, 0, 0]]}}, "values": {"volume_Å3_per_atom": 32.15, "density_g_per_cm3": 3.67, "formation_energy_eV_per_atom": -1.736, "band_gap_eV": 4.03, "least_direct_gap_eV": 4.19, "magnetic_order": "none"}, "measured": ["Measured at 298 K: a = 10.843 Å (Majher et al., Chemistry of Materials, 2019; COD 4002957). The relaxed volume is 0.9% larger. In the measured cell, the relaxed fractional coordinates put every atom within 0.01 Å of its measured place."], "notes_on_the_results": {"notes": ["Relaxed Cs₂NaBiCl₆: space group Fm-3m, 10 atoms in the primitive cell, 32.15 Å³ per atom, 3.67 g/cm³", "Neighbours: Cs has 12 Cl at 3.84 Å [CsCl₁₂ cuboctahedron]. Na has 6 Cl at 2.74 Å [NaCl₆ octahedron]. Bi has 6 Cl at 2.70 Å [BiCl₆ octahedron]. Cl has 1 Bi at 2.70 Å, 1 Na at 2.74 Å and 4 Cs at 3.84 Å.", "Formation energy: −1.736 eV per atom, from bcc Cs (space group Im-3m), bcc Na (space group Im-3m), rhombohedral Bi (space group R-3m) and Cl₂ molecules.", "Magnetism: no moments survive from a start with parallel spins.", "Band gap (MS2): 4.03 eV, indirect, from W to L. The least direct gap is 4.19 eV, at L. Spin–orbit coupling, which is left out, may narrow this gap. In our tests on 266 insulators with bismuth, pooled over methods from PBE and r²SCAN to hybrids and G₀W₀, it took 0.45 eV off the gap in the median, and up to 1.7."]}, "run_times": {"this_calculation": ["VASP, MS2 single point, 2 runs (10 atoms): 2.1 min (16 k-points, spin-polarised, light settings) and 2.8 min (4×4×4 k-mesh) on 4 vCPUs (AMD EPYC).", "The learned potential PET-OMat, finite-difference Hessian to precondition DFT's relaxation (10 atoms): 6 s on 4 vCPUs (Intel Xeon).", "VASP, MS2 relaxation (10 atoms, 16 k-points, 3 steps): 3.2 min on 16 vCPUs (Intel Xeon).", "VASP, MS2 single point with band energies (10 atoms, 3×3×3 k-mesh, bands at 33 k-points): 5.4 min on 16 vCPUs (Intel Xeon).", "Together these used 2.6 vCPU-hours."]}}